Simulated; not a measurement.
{"formula": "Hf2RhPt9", "space_group": "P4/mmm", "property": "relaxed structure and formation energy", "method": {"name": "r²SCAN", "program": "our DFT code", "known_error": "On alloys and other crystals with few anions or none in our tests, it missed measured formation enthalpies by 0.05 eV per atom and volumes by 1.5% on average. Its competing phases and elements may have used any of our builds. Put on one zero, their energies agreed within 0.13 meV per atom in nine of ten, but about one magnetic run in fifty ended in another state."}, "notes": ["A learned potential took the relaxation's first steps, and DFT finished it. No distortion of lower symmetry was looked for, except any that an order of spins or orbitals brings, so the crystal may be unstable against one.", "The values with spin–orbit coupling rest on a further run, with no atom moved and the spins started along c. All the others leave it out. In our tests on six compounds, our DFT code and VASP differed by 0.01 eV per atom on average in the coupling's effect on the formation energy.", "The hull is built from a list of measured and predicted phases of these elements, in the same method. Most of those were relaxed by a learned potential and then loosely by DFT, which in a few left the potential's cell as it was.", "In our tests the cohesive energies of 22 transition metals missed by 0.4 eV per atom on average, and a compound carries its elements' errors in proportion.", "The states at the Fermi level are averaged over about 0.1 eV.", "A label such as Pt1 counts that element's sites, in the structure's order.", "The formation energy is relative to hcp Hf, fcc Rh and fcc Pt.", "Our list of phases has no other structure of this formula, so none was compared.", "The magnetic orders were compared without spin–orbit coupling, which is strong on Rh, and can change which is lowest.", "r²SCAN can give a metal moments that are too large, or that the real one lacks, and can choose the wrong order."], "values": {"formation_energy_eV_per_atom": -0.746, "energy_above_hull_meV_per_atom": 43, "cohesive_energy_eV_per_atom": 6.52, "band_gap_eV": 0.0, "states_at_fermi_level_per_eV_per_atom": 0.7, "unenhanced_sommerfeld_coefficient_mJ_per_K2_per_mol_of_atoms": 1.65, "density_g_per_cm3": 19.46, "volume_Å3_per_atom": 15.76, "magnetic_order": "antiferromagnetic", "kind_of_order_is_decided_in_this_method": true, "net_moment_μB_per_formula_unit": 0.0, "formation_energy_with_spin_orbit_eV_per_atom": -0.726, "band_gap_with_spin_orbit_eV": 0.0, "states_at_fermi_level_with_spin_orbit_per_eV_per_atom": 0.74, "dimensions_of_bonding": 3, "is_polar": false, "nearest_neighbours_Å": {"Hf–Pt": 2.78, "Pt–Pt": 2.81, "Rh–Pt": 2.81}, "neighbours": {"Hf": "12 Pt (4 at 2.78, 4 at 2.81 and 4 at 2.86 Å) [cuboctahedron]", "Rh": "12 Pt at 2.81 Å [cuboctahedron]", "Pt1": "8 Pt at 2.81 Å and 4 Rh at 2.81 Å [cuboctahedron]", "Pt2": "8 Pt (4 at 2.81 and 4 at 2.82 Å) and 4 Hf at 2.86 Å [cuboctahedron]", "Pt3": "4 Hf at 2.81 Å and 8 Pt at 2.82 Å [cuboctahedron]", "Pt4": "2 Hf at 2.78 Å, 2 Rh at 2.81 Å and 8 Pt (6 at 2.81 and 2 at 2.82 Å) [cuboctahedron]"}, "shortest_distances_of_other_pairs_Å": {"Hf–Rh": 3.93, "Hf–Hf": 3.98, "Rh–Rh": 3.98}, "lowest_mixture_of_other_formulas": [{"formula": "HfPt3", "space_group": "P6_3/mmc", "share_of_atoms": 0.48, "formation_energy_eV_per_atom": -1.15, "structure_is_from": "the Materials Project"}, {"formula": "HfPt8", "space_group": "I4/mmm", "share_of_atoms": 0.42, "formation_energy_eV_per_atom": -0.561, "structure_is_by_analogy": true}, {"formula": "Rh5Pt", "space_group": "Cmmm", "share_of_atoms": 0.1, "formation_energy_eV_per_atom": -0.017, "structure_is_from": "Alexandria"}], "energy_above_that_mixture_meV_per_atom": 43}, "structure": {"cell": {"a": 3.976, "c": 11.959}, "sites": [["Hf", "2g", 0, 0, 0.3284], ["Rh", "1a", 0, 0, 0], ["Pt", "1c", 0.5, 0.5, 0], ["Pt", "2e", 0, 0.5, 0.5], ["Pt", "2h", 0.5, 0.5, 0.333], ["Pt", "4i", 0, 0.5, 0.166]], "relaxed_in": "r²SCAN", "before_relaxation": {"source": "a calculated one from the Alexandria database", "space_group": "P4/mmm", "cell": {"a": 4.003, "c": 12.03}, "sites": [["Hf", "2g", 0, 0, 0.3283], ["Rh", "1a", 0, 0, 0], ["Pt", "1c", 0.5, 0.5, 0], ["Pt", "2e", 0, 0.5, 0.5], ["Pt", "2h", 0.5, 0.5, 0.3332], ["Pt", "4i", 0, 0.5, 0.1667]]}}, "run_times": {"relaxation_and_ground_state": ["The learned potential PET-MAD, first guess at the structure, which DFT may not use (12 atoms): 15 s on 4 vCPUs (AMD EPYC).", "Our DFT code, r²SCAN single point, 6 runs (12 atoms): from 14 s (50 k-points, spin-polarised) to 48 s (200 k-points, spin-polarised, light settings) on 4 vCPUs (Intel Xeon), summing to 3.1 min.", "Our DFT code, r²SCAN single point, 8 runs (spin-polarised): from 15 s (24 atoms, 128 k-points, light settings) to 3.0 min (24 atoms, 280 k-points) on 16 vCPUs, summing to 6.2 min.", "Our DFT code, r²SCAN relaxation, 3 runs (spin-polarised): from 17 s (12 atoms, 196 k-points, 5 steps) to 38 s (24 atoms, 112 k-points, 4 steps) on 16 vCPUs (Intel Xeon), summing to 89 s.", "Our DFT code, r²SCAN single point with band energies (24 atoms, 280 k-points, bands at 117 k-points, spin-polarised): 2.1 min on 16 vCPUs (Intel Xeon).", "Our DFT code, r²SCAN single point with density of states (24 atoms, 60 k-points, 480-point k-mesh for the density of states, spin-polarised): 40 s on 16 vCPUs (AMD EPYC).", "Our DFT code, r²SCAN+SOC single point with density of states (24 atoms, 60 k-points, 480-point k-mesh for the density of states): 5.5 min on 16 vCPUs (Intel Xeon).", "Together these used 4.5 vCPU-hours."]}}